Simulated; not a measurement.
{"step": "(CH3)3CN* + O* → CH3C(CH2)(CH3)N* + OH*", "face": "Mo(111)", "about": "Part of a network of reactions for the thermal atomic layer deposition of Mo on itself. The slab was cut from the crystal at rev-vdW-DF2's lattice (a = 3.149 Å), and is 9.7 Å thick, with its lowest 50% of atoms held. In rev-vdW-DF2 its surface energy is 8% above that of the lowest face that was tried, (110). In rev-vdW-DF2's tests of this slab with Cl, CO and an adatom, a finer k-mesh than the energies' moved an energy of adsorption by up to 0.03 eV (1.5%), a wider cell (where the site was the same) by 0.010 eV (0.6%), and more held layers by 0.06 eV (3.7%), where the percentages are of those energies' mean size.", "method": "Plane-wave PAW DFT in our DFT code. rev-vdW-DF2 made the structures and vibrations, from starts that learned potentials proposed, and r²SCAN+rVV10, optB88-vdW and RPBE are single points on those structures. optB88-vdW is close kin to rev-vdW-DF2, so their agreement shows little, and RPBE has no dispersion, so it binds large fragments too weakly. A star marks what is adsorbed. Each fragment is alone in its cell on a clean face, where a film that grows is crowded and rough. Energies are electronic, with no zero-point energy unless they say so. The slab is Mo84, with its lowest 42 atoms held, in a cell of 1.20 nm² by 27.5 Å, with a dipole correction. Its k-mesh is 2×2 shifted for structures and 3×3 shifted for energies, which are extrapolated from a Gaussian smearing of 0.2 eV. Each energy had a search for lower electronic states. rev-vdW-DF2's also tested for a magnet, and the other methods have spin only where it found one. Wavenumbers are with the slab held still, so by the reduced mass the stretch of a bond to one of its atoms is too low, by up to about half where that atom is much the lighter. Reactants and products are each at their lowest found, and apart, from runs that aren't among those timed here. Atoms count as bonded within 1.22 times the sum of their covalent radii plus 0.1 Å, and hollows of different stacking aren't told apart.", "search": "The learned potential PET-MAD began 18 scans and 40 guesses with the bonds half made, and refined the lowest, which it also tried at 24 other places. Another learned potential climbed from 32 copies of the lowest tops. DFT tried 4 of the lowest paths, and a lower one may exist. Moves between sites and conformers are taken to be faster than the step. One calculator jumped between all these structures, which is the likely cause of any warning on its trajectory's energy.", "known_errors": ["Against 15 barriers of small molecules on Ru, Rh, Ir and NiAl, derived from measurements (three are those of functionals that match molecular beams, one of them RPBE), the mean absolute error was 0.41 eV (46% of the mean size) in rev-vdW-DF2, 0.50 (55%) in r²SCAN+rVV10, 0.35 (39%) in optB88-vdW and 0.16 (18%) in RPBE. On average rev-vdW-DF2 put the 7 from the gas 0.56 eV (77%) too low, the 5 splittings on the surface 0.29 eV (31%) too low and the 3 recombinations 0.28 eV (22%) too high. In rev-vdW-DF2, 29 differences between them of over 0.2 eV (0.87 on average) were 58% off, and 86% had the right sign. So rev-vdW-DF2 missed our pass mark (0.2 eV and 25%, with differences under 50% off and 85% right in sign). RPBE met it. Trends between faces are barely tested. No measured case had a halogen, a precursor or a large ligand, or was on Mo or a silicide.", "A random 162 steps were searched again on PET-MAD alone, about three times as hard and from another seed. In rev-vdW-DF2 its top was over 0.1 eV lower (about 14% of a typical barrier) in 24, and that much higher in 11. Only 10 of the lower ones were converged saddles that lead to the products, and those were at most 0.5 eV lower.", "As a test of the program alone, VASP made r²SCAN+rVV10 single points on the same structures for 1099 steps of smaller fragments without spin. Its barriers differed from our DFT code's by a mean 0.004 eV (0.6% of their mean size), and by at most 0.03."], "outcome": "The top is a saddle that was converged on DFT's forces, with a negative curvature along its mode. DFT relaxations from its two sides gave the structures before and after it. Those could stop at 0.05 eV/Å, so either may be a shelf and no true minimum.", "top_above_the_reactants_eV": {"rev-vdW-DF2": 1.02, "r²SCAN+rVV10": 1.04, "optB88-vdW": 1.07, "RPBE": 1.02, "range": "0.05 eV, 5% of their mean size (0.05 eV without RPBE)"}, "reaction_energy_eV": {"rev-vdW-DF2": 0.44, "r²SCAN+rVV10": 0.36, "optB88-vdW": 0.49, "RPBE": 0.39, "range": "0.13 eV, 31% of their mean size (0.13 eV without RPBE)", "signs": "agree"}, "rates": {"about": "By transition-state theory, at kT/h over the highest in free energy of the top and the two sides, with no tunnelling, diffusion or count of equivalent paths. Where two fragments meet, a constant is per site, and is to be multiplied by both coverages. The adsorbate's atoms vibrate harmonically on a rigid slab, with imaginary modes and those under 50 cm⁻¹ raised to that, which understates the entropy of what is loosely bound.", "°C": [200, 300, 400], "forward": {"rev-vdW-DF2_zero_point_change_to_the_top_eV": -0.17, "rev-vdW-DF2_prefactor_over_the_top_at_300_°C_per_s": "1.5e+12", "log10_rate_constant_per_s": {"rev-vdW-DF2": [3.0, 4.6, 5.8], "r²SCAN+rVV10": [2.8, 4.5, 5.7], "optB88-vdW": [2.5, 4.2, 5.4], "RPBE": [3.1, 4.7, 5.8], "range": [0.6, 0.5, 0.4], "range_without_RPBE": [0.5, 0.4, 0.4]}}, "backward": {"rev-vdW-DF2_zero_point_change_to_the_top_eV": -0.09, "rev-vdW-DF2_prefactor_over_the_top_at_300_°C_per_s": "2.0e+12", "log10_rate_constant_per_s": {"rev-vdW-DF2": [7.1, 8.0, 8.6], "r²SCAN+rVV10": [6.1, 7.2, 7.9], "optB88-vdW": [7.1, 8.0, 8.6], "RPBE": [6.7, 7.6, 8.3], "range": [1.0, 0.8, 0.7], "range_without_RPBE": [1.0, 0.8, 0.7]}}}, "in_rev-vdW-DF2": {"apart": {"(CH3)3CN*": "N to 4 Mo", "O*": "O to 4 Mo", "CH3C(CH2)(CH3)N*": "C to 2 Mo; C to 1 Mo; N to 4 Mo", "OH*": "O to 2 Mo"}, "along_the_path": {"before": {"eV_against_the_top_on_the_structures_mesh": -0.86, "parting_C6–H8_Å": 1.11, "forming_H8–O15_Å": 2.45, "bonded": "C to 1 Mo; N to 4 Mo; O to 2 Mo"}, "top": {"eV_against_the_top_on_the_structures_mesh": 0.0, "parting_C6–H8_Å": 1.48, "forming_H8–O15_Å": 1.25, "bonded": "C to 1 Mo; N to 4 Mo; O to 2 Mo"}, "after": {"eV_against_the_top_on_the_structures_mesh": -0.52, "parting_C6–H8_Å": 2.62, "forming_H8–O15_Å": 0.98, "bonded": "C to 1 Mo; N to 4 Mo; O to 2 Mo"}}, "at_the_top": {"bonds_to_the_slab_Å": {"C6–Mo(s)": [2.26], "N14–Mo(s)": [2.12, 2.17, 2.25, 2.29], "O15–Mo(s)": [2.04, 2.06]}, "own_bonds_Å": {"C1–C5": 1.53, "C5–C6": 1.55, "C5–C10": 1.53, "C5–N14": 1.53, "H8–O15": 1.25}, "bader_charge_e": -2.02, "bader_charges_e": {"C1": 0.0, "C5": 0.31, "C6": -0.39, "C10": 0.02, "N14": -1.22, "O15": -1.11}, "work_function_eV": {"clean": 4.27, "with_it": 3.83}, "d_band_centre_of_the_bonded_atoms_when_clean_eV": -0.16, "largest_move_of_a_slab_atom_Å": 0.16, "wavenumbers_cm-1": "1436i 72 126 155 206 218 252 272 297 325 352 386 421 478 502 541 581 601 745 813 881 902 944 975 1000 1100 1162 1184 1198 1279 1305 1349 1391 1406 1419 1425 1438 2740 2788 2902 2935 2953 2972 2992 3005", "structure_Å": "C1 0.00 0.00 2.41; H2 -0.85 0.53 1.92; H3 -0.15 0.14 3.49; H4 0.96 0.47 2.12; C5 -0.04 -1.48 2.04; C6 -1.50 -1.98 2.21; H7 -1.91 -1.63 3.17; H8 -2.55 -1.15 1.59; H9 -1.54 -3.10 2.30; C10 0.93 -2.26 2.94; H11 0.62 -2.18 4.00; H12 0.94 -3.32 2.66; H13 1.95 -1.87 2.84; N14 0.41 -1.70 0.60; O15 -3.27 -0.19 1.24; Mo(s) -1.58 -2.68 0.06; Mo(s) 0.04 -0.71 -1.30; Mo(s) 0.95 -3.32 -0.65; Mo(s) 2.52 -1.20 0.00; Mo(s) -2.49 -0.21 -0.66; Mo(s) -4.92 0.19 0.10"}}, "run_times": ["a search for a fragment's poses with the learned potential PET-MAD (98 atoms): 963 s on 16 vCPUs (Intel Xeon).", "a search for a step's saddles with the learned potential PET-MAD (99 atoms): 2,072 s on 16 vCPUs (Intel Xeon).", "rev-vdW-DF2 search for a saddle and its ends in our DFT code, with the learned potential PET-MAD choosing the steps, 2 runs (99 atoms): 953 to 2,021 s each on 16 vCPUs (Intel Xeon).", "rev-vdW-DF2 relaxation of a slab in our DFT code (84 atoms): 71 s on 16 vCPUs (Intel Xeon).", "rev-vdW-DF2 single point on a slab in our DFT code, with a search for lower electronic states, 3 runs (84 to 99 atoms): 73 to 595 s each on 16 vCPUs (AMD EPYC, Intel Xeon).", "r²SCAN+rVV10 single point on a slab in our DFT code, with a search for lower electronic states, 2 runs (84 to 99 atoms): 220 to 907 s each on 16 vCPUs (AMD EPYC, Intel Xeon).", "optB88-vdW single point on a slab in our DFT code, with a search for lower electronic states, 2 runs (84 to 99 atoms): 70 to 97 s each on 16 vCPUs (AMD EPYC).", "RPBE single point on a slab in our DFT code, with a search for lower electronic states, 2 runs (84 to 99 atoms): 80 to 112 s each on 16 vCPUs (AMD EPYC, Intel Xeon).", "searches for saddles and their ends with a learned potential, and not DFT (99 atoms): 27 s on one shared H100.", "rev-vdW-DF2 force constants of an adsorbate by finite differences in our DFT code, 3 runs (99 atoms): 833 to 1,701 s each on 16 vCPUs (AMD EPYC, Intel Xeon)."]}